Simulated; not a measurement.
{"formula": "Zr3Au2Zn4", "space_group": "C2/m", "property": "relaxed structure and formation energy", "method": {"name": "r²SCAN", "program": "our DFT code", "known_error": "On alloys and other crystals with few anions or none in our tests, it missed measured formation enthalpies by 0.05 eV per atom and volumes by 1.5% on average. Its competing phases and elements may have used any of our builds. Put on one zero, their energies agreed within 0.13 meV per atom in nine of ten, but about one magnetic run in fifty ended in another state."}, "notes": ["A learned potential took the relaxation's first steps, and DFT finished it. No distortion of lower symmetry was looked for, except any that an order of spins or orbitals brings, so the crystal may be unstable against one.", "The values with spin–orbit coupling rest on a further run, with no atom moved and the spins started along c. All the others leave it out. In our tests on six compounds, our DFT code and VASP differed by 0.01 eV per atom on average in the coupling's effect on the formation energy.", "The hull is built from a list of measured and predicted phases of these elements, in the same method. Most of those were relaxed by a learned potential and then loosely by DFT, which in a few left the potential's cell as it was.", "In our tests the cohesive energies of 22 transition metals missed by 0.4 eV per atom on average, and a compound carries its elements' errors in proportion.", "The states at the Fermi level are averaged over about 0.1 eV.", "A label such as Zr1 counts that element's sites, in the structure's order.", "The formation energy is relative to ω-Zr (lower in r²SCAN than its usual form), fcc Au and hcp Zn.", "Our list of phases has no other structure of this formula, so none was compared."], "caution": "Some of these results are doubtful; see the notes after them.", "values": {"formation_energy_eV_per_atom": -0.453, "energy_above_hull_meV_per_atom": 29, "cohesive_energy_eV_per_atom": 3.76, "band_gap_eV": 0.0, "states_at_fermi_level_per_eV_per_atom": 0.57, "unenhanced_sommerfeld_coefficient_mJ_per_K2_per_mol_of_atoms": 1.35, "density_g_per_cm3": 9.86, "volume_Å3_per_atom": 17.38, "magnetic_order": "ferrimagnetic", "kind_of_order_is_decided_in_this_method": false, "net_moment_μB_per_formula_unit": 0.01, "formation_energy_with_spin_orbit_eV_per_atom": -0.475, "band_gap_with_spin_orbit_eV": 0.0, "states_at_fermi_level_with_spin_orbit_per_eV_per_atom": 0.59, "dimensions_of_bonding": 3, "is_polar": false, "nearest_neighbours_Å": {"Zn–Zn": 2.54, "Au–Zn": 2.62, "Zr–Zn": 2.92}, "neighbours": {"Zr1": "8 Zn (6 at 2.98 and 2 at 3.06 Å), 4 Au at 2.99 Å and 2 Zr at 2.99 Å", "Zr2": "8 Zn at 2.92 to 3.03 Å, 2 Zr at 2.97 and 2.99 Å and 4 Au (3 at 2.99 and 1 at 3.03 Å)", "Au": "5 Zn (3 at 2.62, 1 at 2.91 and 1 at 2.93 Å) and 6 Zr (5 at 2.99 and 1 at 3.03 Å)", "Zn1": "2 Zn at 2.54 and 3.11 Å, 3 Au (2 at 2.62 and 1 at 2.91 Å) and 6 Zr at 2.95 to 3.06 Å", "Zn2": "3 Zn (2 at 2.55 and 1 at 3.11 Å), 2 Au at 2.62 and 2.93 Å and 6 Zr (1 at 2.92, 3 at 2.98 and 2 at 3.03 Å)"}, "shortest_distances_of_other_pairs_Å": {"Au–Au": 3.94}, "lowest_mixture_of_other_formulas": [{"formula": "ZrAuZn", "space_group": "P6_3/mmc", "share_of_atoms": 0.667, "formation_energy_eV_per_atom": -0.536, "structure_is_from": "Alexandria"}, {"formula": "ZrZn2", "space_group": "Fd-3m", "share_of_atoms": 0.333, "formation_energy_eV_per_atom": -0.374, "structure_is_from": "the Materials Project"}], "energy_above_that_mixture_meV_per_atom": 29}, "structure": {"cell": {"a": 9.799, "b": 4.491, "c": 8.349, "beta": 121.63}, "sites": [["Zr", "2a", 0, 0, 0], ["Zr", "4i", 0.335, 0, 0.3321], ["Au", "4i", 0.3878, 0, 0.7235], ["Zn", "4i", 0.0619, 0, 0.399], ["Zn", "4i", 0.2823, 0, 0.9545]], "relaxed_in": "r²SCAN", "before_relaxation": {"source": "a calculated one from the Alexandria database", "space_group": "C2/m", "cell": {"a": 9.871, "b": 4.552, "c": 8.436, "beta": 122.34}, "sites": [["Zr", "2a", 0, 0, 0], ["Zr", "4i", 0.334, 0, 0.332], ["Au", "4i", 0.3884, 0, 0.7234], ["Zn", "4i", 0.0603, 0, 0.3976], ["Zn", "4i", 0.2808, 0, 0.9529]]}}, "notes_on_the_results": {"notes": ["The magnetic order is undecided, since the lowest states are too close to rank with confidence. DFT often gives a metal weak moments that the real one lacks, so this one's may not be real."]}, "run_times": {"relaxation_and_ground_state": ["The learned potential PET-MAD, first guess at the structure, which DFT may not use (9 atoms): 11 s on 4 vCPUs (Intel Xeon).", "Our DFT code, r²SCAN single point, 2 runs (9 atoms): 14 s (240 k-points, light settings) and 21 s (60 k-points, spin-polarised) on 4 vCPUs.", "Our DFT code, r²SCAN single point, 11 runs (spin-polarised): from 12 s (9 atoms, 240 k-points, light settings) to 71 s (18 atoms, 120 k-points, light settings) on 16 vCPUs (AMD EPYC), summing to 5.6 min.", "Our DFT code, r²SCAN relaxation, 5 runs (spin-polarised): from 46 s (9 atoms, 648 k-points, 4 steps) to 80 s (18 atoms, 324 k-points, 4 steps) on 16 vCPUs (AMD EPYC), summing to 5.1 min.", "Our DFT code, r²SCAN single point with band energies (9 atoms, 648 k-points, bands at 414 k-points, spin-polarised): 41 s on 16 vCPUs (AMD EPYC).", "Our DFT code, r²SCAN single point with density of states (9 atoms, 162 k-points, 1,296-point k-mesh for the density of states, spin-polarised): 21 s on 16 vCPUs (AMD EPYC).", "Our DFT code, r²SCAN+SOC single point with density of states (9 atoms, 162 k-points, 1,296-point k-mesh for the density of states): 1.7 min on 16 vCPUs (AMD EPYC).", "Together these used 3.6 vCPU-hours."]}}